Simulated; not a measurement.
{"formula": "Y3Ru3Zn8", "space_group": "Immm", "property": "orbital make-up of the electronic states", "method": {"name": "r²SCAN, with Löwdin's projections of the states", "program": "our DFT code", "known_error": "In our tests on 61 crystals, our DFT code and VASP agreed within 0.05 eV on a centre and 1 point on a share nine times in ten, but another choice of orbitals often changes a share by 10 to 60% of itself, and typically moves a centre by 0.1 eV, or by 0.3 for an early metal's d and 0.7 for a metal's p."}, "notes": ["Our DFT code projects the states on free atoms' orbitals, made orthogonal by Löwdin's method, and our own script averages over energy, so counts and shares are approximate.", "A shell's centre is the mean energy of the middle 80% of its filled states, over all its element's atoms, and its marks are the means around their 10% and 90% points. Its count includes its share of the bonds, so a formally empty shell has one too.", "In our tests against measurement (in arXiv:1505.05245 and arXiv:2007.11150), r²SCAN put the d states of Zn and Cd 1.6 to 3.2 eV too high.", "Energies are from the Fermi level, and states are counted down to −12 eV, or −17 for Y 4d and Zn 3d. A shell may have gaps between its marks, so its centre is a mean and needn't be a level. Weight in a distant band can pull a mark far out, and the centre too.", "Densities of states are of both spins, and are converged to about 5%, except beside narrow peaks and in dips. Those at the Fermi level are averaged over about 0.1 eV, so beside a steep edge they take in its tail.", "The rest of the states lies in shells that aren't named, such as most elements' outer s, or in no orbital, as between the atoms. Most metals' empty p shells aren't projected on, so their neighbours' counts and shares take in part of that weight.", "The d shell of Y is wide enough to take in part of the neighbours' states, so its weight in the filled states and at the Fermi level can be too high."], "values": {"filled_shells": {"Y 4d": {"electrons_per_atom": 2.6, "centre_eV": -2.26, "lower_mark_eV": -6.0, "upper_mark_eV": -0.3}, "Ru 4d": {"electrons_per_atom": 7.6, "centre_eV": -2.33, "lower_mark_eV": -4.4, "upper_mark_eV": -0.6}, "Zn 3d": {"electrons_per_atom": 9.9, "centre_eV": -7.4, "lower_mark_eV": -7.8, "upper_mark_eV": -6.9}}, "states_at_the_fermi_level_per_eV_per_atom": 0.47, "mean_states_per_eV_per_atom_in_ranges_from_the_fermi_level": {"−1.5 to 0 eV": 0.66, "−0.3 to 0 eV": 0.58, "0 to 0.3 eV": 0.5, "0 to 1.5 eV": 0.57}, "shares_at_the_fermi_level_percent": {"Ru 4d": 37, "Y 4d": 33, "Zn 3d": 1, "the rest": 29}, "states_at_the_fermi_level_per_eV_per_atom_of_its_element": {"Y 4d": 0.72, "Ru 4d": 0.81, "Zn 3d": 0.012}}, "structure": {"cell": {"a": 4.254, "b": 8.994, "c": 12.569}, "sites": [["Y", "2a", 0, 0, 0], ["Y", "4i", 0, 0, 0.3026], ["Ru", "2d", 0.5, 0, 0.5], ["Ru", "4h", 0, 0.1744, 0.5], ["Zn", "8l", 0, 0.2806, 0.1301], ["Zn", "8l", 0, 0.3589, 0.3449]], "relaxed_in": "r²SCAN", "starting_structure": "a calculated one from the Alexandria database"}, "ground_state": {"method": "r²SCAN", "program": "our DFT code", "energy_above_hull_meV_per_atom": 23, "magnetic_order": "none"}, "notes_on_the_results": {"notes": ["Within 1.5 eV of the Fermi level the density of states, per eV and atom and averaged over about 0.1 eV, is highest (0.90) at the lower end of that range. Within 1.5 eV of the Fermi level it is lowest (0.35) at +1.30 eV."]}, "run_times": {"this_property": ["Our DFT code, r²SCAN single point with density of states (14 atoms, 9×9×9 k-mesh, 17×17×17 k-mesh for the density of states): 1.8 min on 16 vCPUs (AMD EPYC)."]}}